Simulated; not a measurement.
{"formula": "ZrSnGe2O7", "space_group": "C2", "property": "electric field gradients and quadrupole couplings", "method": {"name": "r²SCAN", "program": "dft", "known_error": "In our tests on 74 crystals, 83 quadrupole couplings of various elements lay typically 10% from the measured ones, and within 25% four times in five, though small ones can be far off."}, "notes": ["The gradients are for atoms at rest. Vzz is the tensor's principal value of largest size. A coupling is the size of eQVzz/h, for the isotope's tabulated quadrupole moment Q (Stone, IAEA, INDC(NDS)-0833, 2021). A site's number counts its element's sites in the structure's order.", "Spin–orbit coupling is left out, which can move the gradients at and beside Sn. In our tests it moved some heavy elements' by next to nothing, and Bi's in Bi₂Se₃ by over half.", "The remaining notes are on the crystal's structure and ground state.", "The gap in r²SCAN is typically 20 to 30% too narrow, by our tests."], "structure": {"cell": {"a": 7.2, "b": 8.723, "c": 4.869, "beta": 100.3}, "sites": [["Zr", "2a", 0, 0, 0], ["Sn", "2a", 0, 0.4004, 0], ["Ge", "4c", 0.2196, 0.6837, 0.432], ["O", "2b", 0, 0.6179, 0.5], ["O", "4c", 0.1255, 0.1995, 0.2478], ["O", "4c", 0.1892, 0.849, 0.2248], ["O", "4c", 0.1984, 0.0336, 0.7517]], "relaxed_in": "r²SCAN", "starting_structure": "a calculated one from the Open Quantum Materials Database"}, "values": {"sites": {"Zr": {"Vzz_1e21_V_per_m2": -8.3, "asymmetry": 0.1, "isotope": "91Zr", "quadrupole_coupling_size_MHz": 35.3, "highest_NQR_line_MHz": 10.6}, "Sn": {"Vzz_1e21_V_per_m2": 15.6, "asymmetry": 0.72}, "Ge": {"Vzz_1e21_V_per_m2": 4.3, "asymmetry": 0.38, "isotope": "73Ge", "quadrupole_coupling_size_MHz": 20.4, "highest_NQR_line_MHz": 3.36}, "O1": {"Vzz_1e21_V_per_m2": 12.2, "asymmetry": 0.4, "Vzz_axis": "at 19° to its shortest bond (to Ge)", "isotope": "17O", "quadrupole_coupling_size_MHz": 7.55, "highest_NQR_line_MHz": 2.2}, "O2": {"Vzz_1e21_V_per_m2": 9.89, "asymmetry": 0.63, "Vzz_axis": "towards a neighbouring Ge", "isotope": "17O", "quadrupole_coupling_size_MHz": 6.12, "highest_NQR_line_MHz": 1.72}, "O3": {"Vzz_1e21_V_per_m2": 9.02, "asymmetry": 0.33, "Vzz_axis": "towards a neighbouring Ge", "isotope": "17O", "quadrupole_coupling_size_MHz": 5.58, "highest_NQR_line_MHz": 1.64}, "O4": {"Vzz_1e21_V_per_m2": 8.77, "asymmetry": 0.08, "Vzz_axis": "towards a neighbouring Ge", "isotope": "17O", "quadrupole_coupling_size_MHz": 5.43, "highest_NQR_line_MHz": 1.63}}}, "ground_state": {"method": "r²SCAN", "program": "dft", "energy_above_hull_meV_per_atom": 94, "magnetic_order": "none"}, "notes_on_the_results": {"notes": ["By Löwdin's projections, O1's p orbital along the axis of Vzz holds 1.49 electrons, and the two across it 1.80 each on average; O2's p orbital along the axis of Vzz holds 1.53 electrons, and the two across it 1.77 each on average; O3's p orbital along the axis of Vzz holds 1.53 electrons, and the two across it 1.76 each on average. These counts move charge from anions to cations, so they compare only between sites with like neighbours, and to about 0.03 electron. In our tests such counts followed large changes of a gradient, but not always those of about 10%."]}, "run_times": {"this_property": ["r²SCAN single point with electric field gradients (11 atoms, 288 k-points): 26 s on 4 vCPUs (AMD EPYC).", "r²SCAN single point (11 atoms, 288 k-points): 34 s on 4 vCPUs (AMD EPYC).", "Together these used 4.0 vCPU-minutes."]}}